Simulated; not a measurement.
{"formula": "TiNbSe4", "space_group": "C2/m", "property": "optical response and colour of a metal", "method": {"name": "r²SCAN+rVV10", "program": "dft", "known_error": "In our tests on 21 metals, its reflectance near 633 nm missed the measured one by 4 percentage points in the median, but by 19 to 28 in copper, TiN and AuAl₂, and in an earlier test by 38 in VN."}, "notes": ["The spectrum is that of independent particles, without local fields or spin–orbit coupling. The free electrons' damping isn't calculated, but taken as 0.1 eV. The transitions between bands are smeared by 0.1 eV, and their lifetimes, which would smooth peaks and dips, are left out.", "A reflectance is a flat surface's at normal incidence, and the colour is that of its mirror reflection in daylight. They and ε are means over polarisations. The film is free-standing and has that mean ε, and the sunlight is AM1.5G. The sphere is far smaller than the wavelength, and a value for a range is a mean over photon energy. The dip is the lowest clear local minimum from 390 to 750 nm, and its place is only rough.", "Local fields would change ε most for light polarised perpendicular to its layers.", "The lowest plasmon is taken as the first energy at which ε₁ rises through zero with an ε₂ under 2, or under 5 if that zero is sharp. The strongest peak of energy loss can lie far higher. Over 8 eV ε₁ often grazes zero, so the plasmon can be many eV wide, and another zero could have counted. Its energy hasn't been tested against measurement."], "structure": {"cell": {"a": 13.8, "b": 3.51, "c": 6.097, "beta": 116.4}, "sites": [["Ti", "2a", 0, 0, 0], ["Nb", "2d", 0, 0.5, 0.5], ["Se", "4i", 0.1296, 0, 0.4584], ["Se", "4i", 0.3729, 0, 0.0352]], "relaxed_in": "r²SCAN+rVV10", "starting_structure": "a calculated one from the Alexandria database"}, "values": {"unscreened_plasma_energy_of_free_electrons_eV": 3.38, "least_unscreened_plasma_energy_over_polarisations_eV": 1.31, "polarisation_of_plasmon_and_onset": "in the direction in which the crystal conducts best", "lowest_plasmon_eV": 20.32, "interband_onset_eV": null, "reflectance_percent": {"450 nm": 26, "550 nm": 31, "633 nm": 41, "650 nm": 43}, "permittivity_at_633_nm": {"ε1": 1.2, "ε2": 7.0}, "dip_in_reflectance": {"wavelength_nm": 480, "reflectance_percent": 23}, "interband_ε2": {"0.5 eV": 21, "0.75 eV": 12, "1 eV": 14, "1.25 eV": 14, "1.5 eV": 14, "2 eV": 6.6, "3 eV": 6.5, "5 eV": 11}, "colour_CIELAB": {"L*": 63, "a*": 11, "b*": 9, "C*": 14}, "sunlight_absorbed_by_an_opaque_piece_percent": 58, "daylight_through_a_10_nm_film_percent": 59, "width_of_hyperbolic_range_eV": 0.31, "absorption_of_a_small_sphere_in_water_um2_per_um3": {"400 to 700 nm": 17, "700 to 1350 nm": 7.1}, "mean_interband_ε2_from_800_to_2500_nm": 14}, "ground_state": {"method": "r²SCAN+rVV10", "program": "dft", "energy_above_hull_meV_per_atom": 28, "magnetic_order": "none"}, "notes_on_the_results": {"notes": ["The free electrons' plasma energy is 3.38 eV (4.2 along b, 3.9 along c and 1.3 perpendicular to the bc plane). The plasmon is given for light polarised in the direction in which the crystal conducts best. That polarisation's ε₁ first rises through zero at 2.27 eV, but with an ε₂ of 5.3 that is too damped to count as a plasmon. The lowest zero that is sharp, or has little loss, is the plasmon at 20.32 eV.", "Up to 8 eV, the mean ε₂ of the transitions between bands has a local peak of 11 at 4.3 eV. For light polarised in the direction in which the crystal conducts best, the ε₂ of the transitions between bands is already over 1 at 0.3 eV, the lowest energy that is looked at, so no onset is given. A clear window, in which it stays under 1 just above the plasmon, is looked for only where the plasmon lies under 5 eV.", "At 633 nm, by axis, ε is −3.4 + 7.3i along c, −2.2 + 9.1i along b and 9.0 + 4.7i perpendicular to the bc plane. Depending on the polarisation, the reflectance runs from 29 to 50%, a contrast of 21 points.", "Between 0.5 and 5 eV, a small sphere of it in water absorbs with its most prominent peak at 2.20 eV, where its cross-section for each volume is 24 μm² per μm³ and ε is −0.59 + 5.4i for the polarisation that absorbs most. By 5 eV that cross-section has risen further, to 41. The sphere's plasmon needs ε₁ near −3.5 and a small ε₂.", "From 0.39 eV to 0.70 eV the crystal is hyperbolic: ε₁ is negative for one polarisation and positive for another, and in both larger in size than ε₂. The loss matters least at 0.41 eV, where ε is −71 + 48i along b and 4.9 + 3.4i perpendicular to the bc plane. Its lower end is set by the positive ε₁, and just beyond it ε is 3.3 + 3.8i perpendicular to the bc plane. Its upper end is set by the negative ε₁, and just beyond it ε is −20 + 20i along b."]}, "run_times": {"this_property": ["r²SCAN+rVV10 single point with independent-particle optics (6 atoms, 432 k-points, 94 bands, k·p interpolation between the k-points): 92 s on 4 vCPUs (AMD EPYC)."]}}